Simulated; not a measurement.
{"series": "CHCNCH* → CHNC* + CH*, on the clean faces of conductors", "what_changes": "the face", "about": "These values are gathered from the members' own records, and the series may have further members that aren't given here. A pair of members is compared in the methods that have both. The methods disagree on it if two put it in opposite orders, each by more than any stated margin, and it's otherwise too close to tell if one is within that margin. Signs are counted likewise. A percentage is null where the mean size is within the margin. Agreement between methods doesn't show that they're right.", "quantities": [{"quantity": "the reaction's energy, in eV", "methods_and_checks": ["Plane-wave PAW DFT. rev-vdW-DF2 made the structures and vibrations, from starts that learned potentials proposed, and r²SCAN+rVV10, optB88-vdW and RPBE are single points on those structures. optB88-vdW is close kin to rev-vdW-DF2, so their agreement shows little, and RPBE has no dispersion, so it binds large fragments too weakly. A star marks what is adsorbed. Each fragment is alone in its cell on a clean face, where a film that grows is crowded and rough. Energies are electronic, with no zero-point energy unless they say so. Against 9 binding energies of H, O and small molecules on Ru, Rh and Ir, derived from measurements, the mean absolute error was 0.33 eV (29% of the mean size) in rev-vdW-DF2, 0.49 (43%) in r²SCAN+rVV10, 0.33 (29%) in optB88-vdW and 0.29 (25%) in RPBE. In rev-vdW-DF2, all of them were too strong. RPBE's error is mostly that of NH₃ and two alkanes, which it binds too weakly or not at all. In rev-vdW-DF2, 7 differences between them of over 0.2 eV (0.61 on average) were 25% off, and 100% had the right sign. So rev-vdW-DF2 missed our pass mark (0.2 eV and 25%, with differences under 50% off and 85% right in sign). Trends between faces are barely tested. No measured case had a halogen, a precursor or a large ligand, or was on Mo or a compound."], "members": [{"member": "Ir(111)", "rev-vdW-DF2": 0.04, "r²SCAN+rVV10": -0.04, "optB88-vdW": 0.11, "RPBE": 0.02}, {"member": "Ru(10-11)", "rev-vdW-DF2": -0.91, "r²SCAN+rVV10": -1.01, "optB88-vdW": -0.78, "RPBE": -0.79}], "agreement": {"margin": 0.05, "all methods but RPBE": {"on_each_member's_sign": {"agree": 1, "disagree": 0, "too_close_to_tell": 1}, "on_each_pair's_order": {"agree": 1, "disagree": 0}}, "all methods": {"on_each_member's_sign": {"agree": 1, "disagree": 0, "too_close_to_tell": 1}, "on_each_pair's_order": {"agree": 1, "disagree": 0}}, "r²SCAN+rVV10 against rev-vdW-DF2": {"on_each_member's_sign": {"agree": 1, "disagree": 0, "too_close_to_tell": 1}, "on_each_pair's_order": {"agree": 1, "disagree": 0}, "mean_difference": -0.09, "mean_absolute_difference_as_percent_of_the_mean_size": 18.9, "mean_absolute_difference_in_changes_between_members_as_percent_of_their_mean_size": 2.1}, "optB88-vdW against rev-vdW-DF2": {"on_each_member's_sign": {"agree": 1, "disagree": 0, "too_close_to_tell": 1}, "on_each_pair's_order": {"agree": 1, "disagree": 0}, "mean_difference": 0.1, "mean_absolute_difference_as_percent_of_the_mean_size": 21.1, "mean_absolute_difference_in_changes_between_members_as_percent_of_their_mean_size": 6.3}, "RPBE against rev-vdW-DF2": {"on_each_member's_sign": {"agree": 1, "disagree": 0, "too_close_to_tell": 1}, "on_each_pair's_order": {"agree": 1, "disagree": 0}, "mean_difference": 0.05, "mean_absolute_difference_as_percent_of_the_mean_size": 14.7, "mean_absolute_difference_in_changes_between_members_as_percent_of_their_mean_size": 14.7}}}, {"quantity": "the barrier, as the rise from the reactants to the highest of them, the top and the products, in eV", "methods_and_checks": ["Plane-wave PAW DFT. rev-vdW-DF2 made the structures and vibrations, from starts that learned potentials proposed, and r²SCAN+rVV10, optB88-vdW and RPBE are single points on those structures. optB88-vdW is close kin to rev-vdW-DF2, so their agreement shows little, and RPBE has no dispersion, so it binds large fragments too weakly. A star marks what is adsorbed. Each fragment is alone in its cell on a clean face, where a film that grows is crowded and rough. Energies are electronic, with no zero-point energy unless they say so. Against 15 barriers of small molecules on Ru, Rh, Ir and NiAl, derived from measurements (three are those of functionals that match molecular beams, one of them RPBE), the mean absolute error was 0.41 eV (46% of the mean size) in rev-vdW-DF2, 0.50 (55%) in r²SCAN+rVV10, 0.35 (39%) in optB88-vdW and 0.16 (18%) in RPBE. On average rev-vdW-DF2 put the 7 from the gas 0.56 eV (77%) too low, the 5 splittings on the surface 0.29 eV (31%) too low and the 3 recombinations 0.28 eV (22%) too high. In rev-vdW-DF2, 29 differences between them of over 0.2 eV (0.87 on average) were 58% off, and 86% had the right sign. So rev-vdW-DF2 missed our pass mark (0.2 eV and 25%, with differences under 50% off and 85% right in sign). RPBE met it. Trends between faces are barely tested. No measured case had a halogen, a precursor or a large ligand, or was on Mo or a silicide."], "members": [{"member": "Ir(111)", "rev-vdW-DF2": 1.19, "r²SCAN+rVV10": 1.22, "optB88-vdW": 1.25, "RPBE": 1.23}, {"member": "Ru(10-11)", "rev-vdW-DF2": 0.69, "r²SCAN+rVV10": 0.7, "optB88-vdW": 0.78, "RPBE": 0.66}], "agreement": {"margin": 0.05, "all methods but RPBE": {"on_each_member's_sign": {"agree": 2, "disagree": 0}, "on_each_pair's_order": {"agree": 1, "disagree": 0}}, "all methods": {"on_each_member's_sign": {"agree": 2, "disagree": 0}, "on_each_pair's_order": {"agree": 1, "disagree": 0}}, "r²SCAN+rVV10 against rev-vdW-DF2": {"on_each_member's_sign": {"agree": 2, "disagree": 0}, "on_each_pair's_order": {"agree": 1, "disagree": 0}, "mean_difference": 0.02, "mean_absolute_difference_as_percent_of_the_mean_size": 2.1, "mean_absolute_difference_in_changes_between_members_as_percent_of_their_mean_size": 4.0}, "optB88-vdW against rev-vdW-DF2": {"on_each_member's_sign": {"agree": 2, "disagree": 0}, "on_each_pair's_order": {"agree": 1, "disagree": 0}, "mean_difference": 0.075, "mean_absolute_difference_as_percent_of_the_mean_size": 8.0, "mean_absolute_difference_in_changes_between_members_as_percent_of_their_mean_size": 6.0}, "RPBE against rev-vdW-DF2": {"on_each_member's_sign": {"agree": 2, "disagree": 0}, "on_each_pair's_order": {"agree": 1, "disagree": 0}, "mean_difference": 0.005, "mean_absolute_difference_as_percent_of_the_mean_size": 3.7, "mean_absolute_difference_in_changes_between_members_as_percent_of_their_mean_size": 14.0}}}]}